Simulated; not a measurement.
{"formula": "NbV5Rh2", "space_group": "P-4m2", "property": "optical response and colour of a metal", "method": {"name": "r²SCAN", "program": "dft", "known_error": "In our tests on 21 metals, its reflectance near 633 nm missed the measured one by 4 percentage points in the median, but by 19 to 28 in copper, TiN and AuAl₂, and in an earlier test by 38 in VN."}, "notes": ["The spectrum is that of independent particles, without local fields or spin–orbit coupling. The free electrons' damping isn't calculated, but taken as 0.1 eV. The transitions between bands are smeared by 0.1 eV, and their lifetimes, which would smooth peaks and dips, are left out.", "A reflectance is a flat surface's at normal incidence, and the colour is that of its mirror reflection in daylight. They and ε are means over polarisations. The film is free-standing and has that mean ε, and the sunlight is AM1.5G. The sphere is far smaller than the wavelength, and a value for a range is a mean over photon energy. The dip is the lowest clear local minimum from 390 to 750 nm, and its place is only rough.", "The lowest plasmon is taken as the first energy at which ε₁ rises through zero with an ε₂ under 2, or under 5 if that zero is sharp. The strongest peak of energy loss can lie far higher. Over 8 eV ε₁ often grazes zero, so the plasmon can be many eV wide, and another zero could have counted. Its energy hasn't been tested against measurement."], "values": {"unscreened_plasma_energy_of_free_electrons_eV": 3.69, "polarisation_of_plasmon_and_onset": "none, as they are those of the mean ε", "lowest_plasmon_eV": 10.75, "interband_onset_eV": null, "reflectance_percent": {"450 nm": 61, "550 nm": 68, "633 nm": 70, "650 nm": 70}, "permittivity_at_633_nm": {"ε1": -13, "ε2": 43}, "dip_in_reflectance": {"wavelength_nm": 400, "reflectance_percent": 55}, "interband_ε2": {"0.5 eV": 103, "0.75 eV": 90, "1 eV": 57, "1.25 eV": 57, "1.5 eV": 62, "2 eV": 40, "3 eV": 17, "5 eV": 11}, "plasmonic_quality_−ε1/ε2_at_633_nm": 0.31, "colour_CIELAB": {"L*": 86, "a*": -1, "b*": 6, "C*": 6}, "sunlight_absorbed_by_an_opaque_piece_percent": 32, "daylight_through_a_10_nm_film_percent": 12, "width_of_hyperbolic_range_eV": 0.0, "absorption_of_a_small_sphere_in_water_um2_per_um3": {"400 to 700 nm": 10, "700 to 1350 nm": 2.5}, "mean_interband_ε2_from_800_to_2500_nm": 71}, "structure": {"cell": {"a": 4.812, "c": 4.844}, "sites": [["Nb", "1a", 0, 0, 0], ["V", "1d", 0, 0, 0.5], ["V", "4k", 0.2522, 0.5, 0.2541], ["Rh", "2g", 0, 0.5, 0.7445]], "relaxed_in": "r²SCAN", "starting_structure": "a calculated one from the Open Quantum Materials Database"}, "ground_state": {"method": "r²SCAN", "program": "dft", "energy_above_hull_meV_per_atom": 35, "magnetic_order": "none"}, "notes_on_the_results": {"notes": ["The mean ε₁ first rises through zero at 0.37 eV, but with an ε₂ of 129 that is too damped to count as a plasmon. The lowest zero that is sharp, or has little loss, is the plasmon at 10.75 eV.", "The mean ε₂ of the transitions between bands is already over 1 at 0.3 eV, the lowest energy that is looked at, so no onset is given. A clear window, in which it stays under 1 just above the plasmon, is looked for only where the plasmon lies under 5 eV.", "The absorption of a small sphere of it in water has no strong, clear peak between 0.5 and 5 eV, but rises to 45 μm² per μm³ by 5 eV. The sphere's plasmon needs ε₁ near −3.5 and a small ε₂.", "From 0.69 eV to 0.74 eV, ε₁ is negative for one polarisation and positive for another. But to count as hyperbolic it has to be larger in size than ε₂ in both, and no such range is 0.05 eV wide. Within that stretch it comes nearest at 0.72 eV, where ε is 3.7 + 100i across c and −2.8 + 95i along c."]}, "run_times": {"this_property": ["r²SCAN single point with independent-particle optics (8 atoms, 588 k-points, 294-point k-mesh for the optics, 134 bands, k·p interpolation between the k-points): 81 s on 4 vCPUs (AMD EPYC)."]}}